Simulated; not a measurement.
{"formula": "MnZrF6", "space_group": "C2/m", "property": "Bader charges", "method": {"name": "r²SCAN+U+rVV10 (U = 1.7 eV on Mn), with Bader's analysis of the density", "program": "our DFT code", "known_error": "In our tests on over 100 crystals, our DFT code's and VASP's mean charges of an element differed by 0.01 e in the median, and by about 0.3 e at most, in perchlorates, where our DFT code's match a calculation with all the electrons."}, "notes": ["A Bader charge is not an oxidation state: in a salt it's usually smaller, and in an alloy it also counts how the atoms share the space.", "Our own script averages the atoms' charges, and gives any maximum of the density on a bond between two like atoms of a non-metal or metalloid to those atoms.", "The remaining notes are on the crystal's structure and ground state.", "In our tests on five chlorides and bromides, the gap in r²SCAN with a U was up to 1.5 eV too narrow. We have tested no fluoride, whose gap may be several eV too narrow.", "r²SCAN+U+rVV10 can choose the wrong magnetic order, or give one to a crystal that really has none."], "caution": "The crystal's structure or ground state is in some doubt; see the notes after the results.", "structure": {"cell": {"a": 5.243, "b": 8.189, "c": 5.242, "beta": 101.89}, "sites": [["Mn", "2a", 0, 0, 0], ["Zr", "2d", 0, 0.5, 0.5], ["F", "4i", 0.2511, 0, 0.7445], ["F", "8j", 0.2351, 0.3425, 0.7378]], "relaxed_in": "r²SCAN+U+rVV10 (U = 1.7 eV on Mn)", "starting_structure": "a calculated one from the Alexandria database"}, "values": {"mean_charges_e": {"Mn": 1.68, "Zr": 2.89, "F": -0.76}, "mean_basin_volumes_Å3": {"Mn": 10.4, "Zr": 9.9, "F": 15.0}}, "ground_state": {"method": "r²SCAN+U+rVV10", "program": "our DFT code", "energy_above_hull_meV_per_atom": 98, "magnetic_order": "ferromagnetic", "kind_of_order_is_decided_in_this_method": false}, "notes_on_the_results": {"notes": ["The remaining notes are on the crystal's structure and ground state.", "Another structure of this formula, one from our own calculations in space group C2/m too but with its atoms arranged differently, lies 97 meV per atom below the crystal.", "The magnetic order is undecided, since the lowest states are too close to rank with confidence.", "The gap depends on the order: in r²SCAN+U+rVV10 and on the same k-points, another state, with opposed spins and no net moment, has a gap that is 0.24 eV wider."]}, "run_times": {"this_property": ["Our DFT code, r²SCAN+U+rVV10 single point with Bader charges (8 atoms, 392 k-points, spin-polarised): 26 s on 16 vCPUs (Intel Xeon)."]}}